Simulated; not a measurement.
{"formula": "CdZnTe2", "space_group": "P3m1", "property": "Seebeck coefficient against doping and temperature", "of": {"carriers": "electrons"}, "method": {"name": "Boltzmann equation at a constant relaxation time, on HSE06's bands with spin–orbit coupling, as our own script fitted them to its levels and r²SCAN's", "program": "The DFT code and BoltzTraP2 26.3.1"}, "notes": ["BoltzTraP2 interpolated the bands from 86 k-points that symmetry leaves distinct, and misses further points near the edges by about 1 meV.", "Each mass is that of one parabolic band with as many electrons and the same conductivity or Seebeck coefficient.", "The values without an axis are for grains of all orientations side by side.", "While one sign of carrier conducts, the coefficient depends on how the relaxation time changes with energy, and not on its length. The second set of values has scattering in proportion to the density of states, which in doped crystals missed measurements by more, nearly always falling short, and sometimes had the wrong sign.", "Doping only moves the Fermi level in the static crystal's bands, which is crude at 10²¹ per cm³. Phonon drag and polarons are left out, and whether the crystal can be so doped or so heated isn't calculated.", "The remaining notes are on the crystal's structure and ground state.", "The gap in r²SCAN+rVV10 is typically 20 to 30% too narrow, by our tests.", "With spin–orbit coupling a gap in r²SCAN+rVV10 is usually too narrow, so it needn't be nearer the real one than the gap without."], "caution": "Some of these results are doubtful; see the notes after them.", "structure": {"cell": {"a": 4.434, "c": 7.355}, "sites": [["Cd", "1a", 0, 0, 0], ["Zn", "1b", "1/3", "2/3", 0.4924], ["Te", "1a", 0, 0, 0.3819], ["Te", "1b", "1/3", "2/3", 0.8508]], "relaxed_in": "r²SCAN+rVV10", "starting_structure": "a calculated one from the Alexandria database"}, "values": {"net_doping_per_cm3": [1e+18, 1e+19, 1e+20, 1e+21], "seebeck_coefficient_microvolt_per_K": {"300 K": [-220, -75, -22, null], "600 K": [-310, -137, -45, null], "900 K": [-368, -185, -72, null]}, "seebeck_coefficient_with_scattering_by_density_of_states_microvolt_per_K": {"300 K": [-171, -41, 0, null], "600 K": [-253, -85, -2, null], "900 K": [-304, -122, -7, null]}, "seebeck_coefficient_by_axis_microvolt_per_K": {"a": {"300 K": [-221, -76, -24, null], "600 K": [-312, -139, -50, null], "900 K": [-372, -189, -79, null]}, "c": {"300 K": [-219, -73, -16, null], "600 K": [-306, -132, -33, null], "900 K": [-360, -176, -53, null]}}, "conductivity_over_relaxation_time_1e18_per_ohm_m_s": {"300 K": [0.23, 2.0, 13, null], "600 K": [0.21, 1.9, 13, null], "900 K": [0.19, 1.8, 12, null]}, "conductivity_over_relaxation_time_by_axis_1e18_per_ohm_m_s": {"a": {"300 K": [0.23, 2.1, 14, null], "600 K": [0.22, 2.0, 14, null], "900 K": [0.2, 1.9, 14, null]}, "c": {"300 K": [0.22, 1.9, 10, null], "600 K": [0.2, 1.8, 9.8, null], "900 K": [0.18, 1.6, 9.3, null]}}, "undoped_seebeck_coefficient_microvolt_per_K": {"900 K": -516}, "undoped_seebeck_coefficient_with_scattering_by_density_of_states_microvolt_per_K": {"900 K": -775}, "undoped_seebeck_coefficient_by_axis_microvolt_per_K": {"a": {"900 K": -469}, "c": {"900 K": -634}}, "undoped_conductivity_over_relaxation_time_1e18_per_ohm_m_s": {"900 K": 0.0006}, "undoped_conductivity_over_relaxation_time_by_axis_1e18_per_ohm_m_s": {"a": {"900 K": 0.00064}, "c": {"900 K": 0.00051}}, "undoped_carriers_of_each_sign_per_cm3": {"900 K": 2500000000000000.0}, "fermi_level_above_the_conduction_band_bottom_eV": {"300 K": [0.01, 0.13, 0.49, null], "600 K": [-0.05, 0.11, 0.48, null], "900 K": [-0.13, 0.08, 0.46, null]}, "conductivity_mass_in_electron_masses": {"300 K": [0.12, 0.14, 0.22, null], "600 K": [0.13, 0.15, 0.22, null], "900 K": [0.15, 0.16, 0.23, null]}, "seebeck_mass_in_electron_masses": {"300 K": [0.11, 0.12, 0.16, null], "600 K": [0.12, 0.12, 0.16, null], "900 K": [0.13, 0.13, 0.18, null]}, "highest_power_factor_over_relaxation_time_1e10_W_per_m_K2_s": {"300 K": 1.3, "600 K": 3.6, "900 K": 6.7}, "doping_at_that_power_factor_per_cm3": {"300 K": 3e+18, "600 K": 1e+19, "900 K": 1e+20}, "seebeck_coefficient_at_that_power_factor_microvolt_per_K": {"300 K": -137, "600 K": -137, "900 K": -69}, "with_a_coefficient_of_at_least_100_microvolt_per_K": {"highest_power_factor_over_relaxation_time_1e10_W_per_m_K2_s": {"900 K": 6.5}, "doping_at_that_power_factor_per_cm3": {"900 K": 2e+19}, "seebeck_coefficient_at_that_power_factor_microvolt_per_K": {"900 K": -130}}, "gap_of_these_bands_eV": 1.38}, "ground_state": {"method": "r²SCAN+rVV10", "program": "dft", "energy_above_hull_meV_per_atom": 25, "magnetic_order": "none"}, "notes_on_the_results": {"notes": ["The bands are r²SCAN's, corrected by a fit to HSE06's own levels at 43 k-points. Near the edges the fit misses a point that is left out of it by about 1 meV, on average.", "The bands have a gap of 1.38 eV, against a gap of 1.01 eV in r²SCAN with spin–orbit coupling.", "Within 0.3 eV of their bottom, the conduction bands have minima at Γ (one valley).", "The undoped values hang on the gap, and the coefficient above all on the assumption that electrons and holes have the same relaxation time. At 900 K they hold only for a perfect crystal, since a real one's defects can outnumber so few carriers. At 300 and 600 K the gap is too wide for the sums to give them.", "A null Seebeck coefficient at one doping is where the Fermi level would lie over 0.5 eV beyond the gap, which wasn't calculated.", "The highest power factor is sought among the dopings of 10¹⁷ to 10²¹ per cm³ that give the coefficient the carriers' own sign, and leave the Fermi level within 0.5 eV of the gap. At 900 K it is still rising at one of those limits. At 900 K its coefficient is under 100 μV/K in size, so the carriers' own conduction of heat would leave a poor thermoelectric.", "The remaining notes are on the crystal's structure and ground state.", "Another structure of this formula, one from the Materials Project in space group I-42d, lies 22 meV per atom below the crystal."], "on_the_method": {"known_error": "In our only tests with gaps over 1 eV in r²SCAN, on three oxides and TiCoSb, whose gaps reach 2.2 eV, it fell short of all 14 measured coefficients, typically by a third."}}, "run_times": {"this_property": ["r²SCAN single point, 2 runs (4 atoms): 3 s (75 k-points) and 6 s (375 k-points) on 4 vCPUs (AMD EPYC).", "r²SCAN single point with band energies, 2 runs (4 atoms, 75 k-points): 4 s (bands at 7 k-points) and 7 s (bands at 68 k-points) on 4 vCPUs (AMD EPYC).", "r²SCAN+SOC single point with band energies, 5 runs (4 atoms, 75 k-points): from 11 s (bands at 6 k-points) to 23 s (bands at 42 k-points) on 4 vCPUs (AMD EPYC), summing to 83 s.", "Gaussian-process model of a hybrid's correction to the bands, 3 runs: 1 s each on 4 vCPUs (Intel Xeon), summing to 3 s.", "HSE06+SOC single point with band energies, 2 runs (4 atoms, 75 k-points, light settings): 75 s (bands at 18 k-points) and 1.7 min (bands at 13 k-points) on 16 vCPUs (AMD EPYC).", "BoltzTraP2, band interpolation and Boltzmann transport (4 atoms, 12 bands, 86 irreducible k-points): 15 s on 4 vCPUs (Intel Xeon).", "BoltzTraP2, band interpolation and search for valleys (4 atoms, 12 bands, 86 irreducible k-points): 11 s on 4 vCPUs (Intel Xeon).", "Together these used 57 vCPU-minutes."]}}